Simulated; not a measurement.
{"series": "on β-Si₃N₄(0001) with 6.0 NH₂ and 6.0 NH per nm²: a precursor of Al binds at N–H and loses Me as CH₄", "what_changes": "the rest of the precursor", "about": "These values are gathered from the members' own records, and the series may have further members that aren't given here. A pair of members is compared in the methods that have both. The methods disagree on it if two put it in opposite orders, each by more than any stated margin, and it's otherwise too close to tell if one is within that margin. Signs are counted likewise. A percentage is null where the mean size is within the margin. Agreement between methods doesn't show that they're right.", "quantities": [{"quantity": "the barrier from the lowest earlier minimum on the surface to the saddle, in eV", "methods_and_checks": ["Plane-wave PAW DFT on slabs in VASP 6.6.1, with no zero-point terms. A learned potential proposed the structures, r²SCAN+rVV10 converged them, and any other method is a single point on those. This sort of step missed our check against measurements. Against 4 measured apparent activation energies, of silanes with silica's OH and of water with Al–CH₃, with zero-point terms added, r²SCAN+rVV10 was off by 0.27 eV on average (31% of their mean size), and too low in 2. On the same structures the error was 0.26 eV (30%) in HSE06-D3(BJ), 0.28 eV (33%) in rev-vdW-DF2, 0.48 eV (56%) in RPBE. Of 5 differences over 0.3 eV between those cases, r²SCAN+rVV10 had the right sign in 3, and was off by 0.45 eV (55%) on average. One reference was measured in supercritical CO₂, and one is our slope through two measured rates. No barrier of a metal precursor, or on a nitride, was checked. As a rough test of energies, one molecule's ligand exchanges in r²SCAN+rVV10 released this share of a whole cycle's measured heat, which includes the film's condensation: 72% for Al₂O₃. These checks, and any counts of repeated searches, are from calculations in our DFT code, another code. On our DFT code's structures for 81 cases, VASP's barriers and energies differed from that code's by a mean 0.016 eV in r²SCAN+rVV10 (1.4% of their mean size), by 0.009 eV or less in HSE06-D3(BJ) and RPBE (under 1%), and by 0.031 eV in rev-vdW-DF2 (3%). In the 38 quickest of 64 cases that were repeated whole, r²SCAN+rVV10's values differed by a median 0.013 eV (1%). But three of those searches ended with another path or site, and had values up to fourfold, or 1.5 eV, apart. RPBE has no dispersion term, so can put a state that dispersion binds, as it does a large adsorbed molecule, far too high. The methods' agreement is therefore also counted without it. A value “on a cluster” is a hybrid's on the slab, corrected to the named method on a cluster that is cut from it, and so isn't independent of that hybrid's."], "members": [{"member": "AlMeCl₂ monomer", "r²SCAN+rVV10": 1.57, "CCSD(T) on a cluster": 1.82, "HSE06-D3(BJ)": 1.67, "rev-vdW-DF2": 1.53, "RPBE": 1.52, "ωB97M-V on a cluster": 1.81}, {"member": "Al₂Me₆", "note": "Its own record lists a doubt.", "r²SCAN+rVV10": 1.38, "HSE06-D3(BJ)": 1.45, "rev-vdW-DF2": 1.3, "RPBE": 1.25, "ωB97M-V on a cluster": 1.56}], "agreement": {"margin": 0.03, "all methods but CCSD(T) on a cluster and RPBE and ωB97M-V on a cluster": {"on_each_member's_sign": {"agree": 2, "disagree": 0}, "on_each_pair's_order": {"agree": 1, "disagree": 0}}, "all methods": {"on_each_member's_sign": {"agree": 2, "disagree": 0}, "on_each_pair's_order": {"agree": 1, "disagree": 0}}, "HSE06-D3(BJ) against r²SCAN+rVV10": {"on_each_member's_sign": {"agree": 2, "disagree": 0}, "on_each_pair's_order": {"agree": 1, "disagree": 0}, "mean_difference": 0.085, "mean_absolute_difference_as_percent_of_the_mean_size": 5.8, "mean_absolute_difference_in_changes_between_members_as_percent_of_their_mean_size": 15.8}, "rev-vdW-DF2 against r²SCAN+rVV10": {"on_each_member's_sign": {"agree": 2, "disagree": 0}, "on_each_pair's_order": {"agree": 1, "disagree": 0}, "mean_difference": -0.06, "mean_absolute_difference_as_percent_of_the_mean_size": 4.1, "mean_absolute_difference_in_changes_between_members_as_percent_of_their_mean_size": 21.1}, "RPBE against r²SCAN+rVV10": {"on_each_member's_sign": {"agree": 2, "disagree": 0}, "on_each_pair's_order": {"agree": 1, "disagree": 0}, "mean_difference": -0.09, "mean_absolute_difference_as_percent_of_the_mean_size": 6.1, "mean_absolute_difference_in_changes_between_members_as_percent_of_their_mean_size": 42.1}, "ωB97M-V on a cluster against r²SCAN+rVV10": {"on_each_member's_sign": {"agree": 2, "disagree": 0}, "on_each_pair's_order": {"agree": 1, "disagree": 0}, "mean_difference": 0.21, "mean_absolute_difference_as_percent_of_the_mean_size": 14.2, "mean_absolute_difference_in_changes_between_members_as_percent_of_their_mean_size": 31.6}}}, {"quantity": "the largest rise on the whole way from the reactants to the products, any desorption included, in eV", "methods_and_checks": ["Plane-wave PAW DFT on slabs in VASP 6.6.1, with no zero-point terms. A learned potential proposed the structures, r²SCAN+rVV10 converged them, and any other method is a single point on those. This sort of step missed our check against measurements. Against 4 measured apparent activation energies, of silanes with silica's OH and of water with Al–CH₃, with zero-point terms added, r²SCAN+rVV10 was off by 0.27 eV on average (31% of their mean size), and too low in 2. On the same structures the error was 0.26 eV (30%) in HSE06-D3(BJ), 0.28 eV (33%) in rev-vdW-DF2, 0.48 eV (56%) in RPBE. Of 5 differences over 0.3 eV between those cases, r²SCAN+rVV10 had the right sign in 3, and was off by 0.45 eV (55%) on average. One reference was measured in supercritical CO₂, and one is our slope through two measured rates. No barrier of a metal precursor, or on a nitride, was checked. As a rough test of energies, one molecule's ligand exchanges in r²SCAN+rVV10 released this share of a whole cycle's measured heat, which includes the film's condensation: 72% for Al₂O₃. These checks, and any counts of repeated searches, are from calculations in our DFT code, another code. On our DFT code's structures for 81 cases, VASP's barriers and energies differed from that code's by a mean 0.016 eV in r²SCAN+rVV10 (1.4% of their mean size), by 0.009 eV or less in HSE06-D3(BJ) and RPBE (under 1%), and by 0.031 eV in rev-vdW-DF2 (3%). In the 38 quickest of 64 cases that were repeated whole, r²SCAN+rVV10's values differed by a median 0.013 eV (1%). But three of those searches ended with another path or site, and had values up to fourfold, or 1.5 eV, apart. RPBE has no dispersion term, so can put a state that dispersion binds, as it does a large adsorbed molecule, far too high. The methods' agreement is therefore also counted without it. A value “on a cluster” is a hybrid's on the slab, corrected to the named method on a cluster that is cut from it, and so isn't independent of that hybrid's."], "members": [{"member": "AlMeCl₂ monomer", "r²SCAN+rVV10": 1.57, "CCSD(T) on a cluster": 1.82, "HSE06-D3(BJ)": 1.67, "rev-vdW-DF2": 1.53, "RPBE": 1.52, "ωB97M-V on a cluster": 1.81}, {"member": "Al₂Me₆", "note": "Its own record lists a doubt.", "r²SCAN+rVV10": 1.38, "HSE06-D3(BJ)": 1.45, "rev-vdW-DF2": 1.3, "RPBE": 1.25, "ωB97M-V on a cluster": 1.56}], "agreement": {"margin": 0.03, "all methods but CCSD(T) on a cluster and RPBE and ωB97M-V on a cluster": {"on_each_member's_sign": {"agree": 2, "disagree": 0}, "on_each_pair's_order": {"agree": 1, "disagree": 0}}, "all methods": {"on_each_member's_sign": {"agree": 2, "disagree": 0}, "on_each_pair's_order": {"agree": 1, "disagree": 0}}, "HSE06-D3(BJ) against r²SCAN+rVV10": {"on_each_member's_sign": {"agree": 2, "disagree": 0}, "on_each_pair's_order": {"agree": 1, "disagree": 0}, "mean_difference": 0.085, "mean_absolute_difference_as_percent_of_the_mean_size": 5.8, "mean_absolute_difference_in_changes_between_members_as_percent_of_their_mean_size": 15.8}, "rev-vdW-DF2 against r²SCAN+rVV10": {"on_each_member's_sign": {"agree": 2, "disagree": 0}, "on_each_pair's_order": {"agree": 1, "disagree": 0}, "mean_difference": -0.06, "mean_absolute_difference_as_percent_of_the_mean_size": 4.1, "mean_absolute_difference_in_changes_between_members_as_percent_of_their_mean_size": 21.1}, "RPBE against r²SCAN+rVV10": {"on_each_member's_sign": {"agree": 2, "disagree": 0}, "on_each_pair's_order": {"agree": 1, "disagree": 0}, "mean_difference": -0.09, "mean_absolute_difference_as_percent_of_the_mean_size": 6.1, "mean_absolute_difference_in_changes_between_members_as_percent_of_their_mean_size": 42.1}, "ωB97M-V on a cluster against r²SCAN+rVV10": {"on_each_member's_sign": {"agree": 2, "disagree": 0}, "on_each_pair's_order": {"agree": 1, "disagree": 0}, "mean_difference": 0.21, "mean_absolute_difference_as_percent_of_the_mean_size": 14.2, "mean_absolute_difference_in_changes_between_members_as_percent_of_their_mean_size": 31.6}}}, {"quantity": "the saddle's energy from the gas, in eV", "methods_and_checks": ["Plane-wave PAW DFT on slabs in VASP 6.6.1, with no zero-point terms. A learned potential proposed the structures, r²SCAN+rVV10 converged them, and any other method is a single point on those. This sort of step missed our check against measurements. Against 4 measured apparent activation energies, of silanes with silica's OH and of water with Al–CH₃, with zero-point terms added, r²SCAN+rVV10 was off by 0.27 eV on average (31% of their mean size), and too low in 2. On the same structures the error was 0.26 eV (30%) in HSE06-D3(BJ), 0.28 eV (33%) in rev-vdW-DF2, 0.48 eV (56%) in RPBE. Of 5 differences over 0.3 eV between those cases, r²SCAN+rVV10 had the right sign in 3, and was off by 0.45 eV (55%) on average. One reference was measured in supercritical CO₂, and one is our slope through two measured rates. No barrier of a metal precursor, or on a nitride, was checked. As a rough test of energies, one molecule's ligand exchanges in r²SCAN+rVV10 released this share of a whole cycle's measured heat, which includes the film's condensation: 72% for Al₂O₃. These checks, and any counts of repeated searches, are from calculations in our DFT code, another code. On our DFT code's structures for 81 cases, VASP's barriers and energies differed from that code's by a mean 0.016 eV in r²SCAN+rVV10 (1.4% of their mean size), by 0.009 eV or less in HSE06-D3(BJ) and RPBE (under 1%), and by 0.031 eV in rev-vdW-DF2 (3%). In the 38 quickest of 64 cases that were repeated whole, r²SCAN+rVV10's values differed by a median 0.013 eV (1%). But three of those searches ended with another path or site, and had values up to fourfold, or 1.5 eV, apart. RPBE has no dispersion term, so can put a state that dispersion binds, as it does a large adsorbed molecule, far too high. The methods' agreement is therefore also counted without it. A value “on a cluster” is a hybrid's on the slab, corrected to the named method on a cluster that is cut from it, and so isn't independent of that hybrid's."], "members": [{"member": "AlMeCl₂ monomer", "r²SCAN+rVV10": -0.53, "CCSD(T) on a cluster": -0.38, "HSE06-D3(BJ)": -0.54, "rev-vdW-DF2": -0.38, "RPBE": 0.49, "ωB97M-V on a cluster": -0.37}, {"member": "Al₂Me₆", "note": "Its own record lists a doubt.", "r²SCAN+rVV10": 0.26, "HSE06-D3(BJ)": 0.16, "rev-vdW-DF2": 0.27, "RPBE": 1.26, "ωB97M-V on a cluster": 0.29}], "agreement": {"margin": 0.03, "all methods but CCSD(T) on a cluster and RPBE and ωB97M-V on a cluster": {"on_each_member's_sign": {"agree": 2, "disagree": 0}, "on_each_pair's_order": {"agree": 1, "disagree": 0}}, "all methods": {"on_each_member's_sign": {"agree": 1, "disagree": 1}, "on_each_pair's_order": {"agree": 1, "disagree": 0}}, "HSE06-D3(BJ) against r²SCAN+rVV10": {"on_each_member's_sign": {"agree": 2, "disagree": 0}, "on_each_pair's_order": {"agree": 1, "disagree": 0}, "mean_difference": -0.055, "mean_absolute_difference_as_percent_of_the_mean_size": 13.9, "mean_absolute_difference_in_changes_between_members_as_percent_of_their_mean_size": 11.4}, "rev-vdW-DF2 against r²SCAN+rVV10": {"on_each_member's_sign": {"agree": 2, "disagree": 0}, "on_each_pair's_order": {"agree": 1, "disagree": 0}, "mean_difference": 0.08, "mean_absolute_difference_as_percent_of_the_mean_size": 20.3, "mean_absolute_difference_in_changes_between_members_as_percent_of_their_mean_size": 17.7}, "RPBE against r²SCAN+rVV10": {"on_each_member's_sign": {"agree": 1, "disagree": 1}, "on_each_pair's_order": {"agree": 1, "disagree": 0}, "mean_difference": 1.01, "mean_absolute_difference_as_percent_of_the_mean_size": 255.7, "mean_absolute_difference_in_changes_between_members_as_percent_of_their_mean_size": 2.5}, "ωB97M-V on a cluster against r²SCAN+rVV10": {"on_each_member's_sign": {"agree": 2, "disagree": 0}, "on_each_pair's_order": {"agree": 1, "disagree": 0}, "mean_difference": 0.095, "mean_absolute_difference_as_percent_of_the_mean_size": 24.1, "mean_absolute_difference_in_changes_between_members_as_percent_of_their_mean_size": 16.5}}}, {"quantity": "the adsorption energy, in eV", "methods_and_checks": ["Plane-wave PAW DFT on slabs in VASP 6.6.1, with no zero-point terms. A learned potential proposed the structures, r²SCAN+rVV10 converged them, and any other method is a single point on those. This sort of step missed our check against measurements. Against 4 measured apparent activation energies, of silanes with silica's OH and of water with Al–CH₃, with zero-point terms added, r²SCAN+rVV10 was off by 0.27 eV on average (31% of their mean size), and too low in 2. On the same structures the error was 0.26 eV (30%) in HSE06-D3(BJ), 0.28 eV (33%) in rev-vdW-DF2, 0.48 eV (56%) in RPBE. Of 5 differences over 0.3 eV between those cases, r²SCAN+rVV10 had the right sign in 3, and was off by 0.45 eV (55%) on average. One reference was measured in supercritical CO₂, and one is our slope through two measured rates. No barrier of a metal precursor, or on a nitride, was checked. As a rough test of energies, one molecule's ligand exchanges in r²SCAN+rVV10 released this share of a whole cycle's measured heat, which includes the film's condensation: 72% for Al₂O₃. These checks, and any counts of repeated searches, are from calculations in our DFT code, another code. On our DFT code's structures for 81 cases, VASP's barriers and energies differed from that code's by a mean 0.016 eV in r²SCAN+rVV10 (1.4% of their mean size), by 0.009 eV or less in HSE06-D3(BJ) and RPBE (under 1%), and by 0.031 eV in rev-vdW-DF2 (3%). In the 38 quickest of 64 cases that were repeated whole, r²SCAN+rVV10's values differed by a median 0.013 eV (1%). But three of those searches ended with another path or site, and had values up to fourfold, or 1.5 eV, apart. RPBE has no dispersion term, so can put a state that dispersion binds, as it does a large adsorbed molecule, far too high. The methods' agreement is therefore also counted without it. A value “on a cluster” is a hybrid's on the slab, corrected to the named method on a cluster that is cut from it, and so isn't independent of that hybrid's."], "members": [{"member": "AlMeCl₂ monomer", "r²SCAN+rVV10": -2.1, "CCSD(T) on a cluster": -2.2, "HSE06-D3(BJ)": -2.21, "rev-vdW-DF2": -1.91, "RPBE": -1.03, "ωB97M-V on a cluster": -2.18}, {"member": "Al₂Me₆", "note": "Its own record lists a doubt.", "r²SCAN+rVV10": -1.12, "HSE06-D3(BJ)": -1.29, "rev-vdW-DF2": -1.03, "RPBE": 0.01, "ωB97M-V on a cluster": -1.28}], "agreement": {"margin": 0.03, "all methods but CCSD(T) on a cluster and RPBE and ωB97M-V on a cluster": {"on_each_member's_sign": {"agree": 2, "disagree": 0}, "on_each_pair's_order": {"agree": 1, "disagree": 0}}, "all methods": {"on_each_member's_sign": {"agree": 1, "disagree": 0, "too_close_to_tell": 1}, "on_each_pair's_order": {"agree": 1, "disagree": 0}}, "HSE06-D3(BJ) against r²SCAN+rVV10": {"on_each_member's_sign": {"agree": 2, "disagree": 0}, "on_each_pair's_order": {"agree": 1, "disagree": 0}, "mean_difference": -0.14, "mean_absolute_difference_as_percent_of_the_mean_size": 8.7, "mean_absolute_difference_in_changes_between_members_as_percent_of_their_mean_size": 6.1}, "rev-vdW-DF2 against r²SCAN+rVV10": {"on_each_member's_sign": {"agree": 2, "disagree": 0}, "on_each_pair's_order": {"agree": 1, "disagree": 0}, "mean_difference": 0.14, "mean_absolute_difference_as_percent_of_the_mean_size": 8.7, "mean_absolute_difference_in_changes_between_members_as_percent_of_their_mean_size": 10.2}, "RPBE against r²SCAN+rVV10": {"on_each_member's_sign": {"agree": 1, "disagree": 0, "too_close_to_tell": 1}, "on_each_pair's_order": {"agree": 1, "disagree": 0}, "mean_difference": 1.1, "mean_absolute_difference_as_percent_of_the_mean_size": 68.3, "mean_absolute_difference_in_changes_between_members_as_percent_of_their_mean_size": 6.1}, "ωB97M-V on a cluster against r²SCAN+rVV10": {"on_each_member's_sign": {"agree": 2, "disagree": 0}, "on_each_pair's_order": {"agree": 1, "disagree": 0}, "mean_difference": -0.12, "mean_absolute_difference_as_percent_of_the_mean_size": 7.5, "mean_absolute_difference_in_changes_between_members_as_percent_of_their_mean_size": 8.2}}}, {"quantity": "the reaction energy, in eV", "methods_and_checks": ["Plane-wave PAW DFT on slabs in VASP 6.6.1, with no zero-point terms. A learned potential proposed the structures, r²SCAN+rVV10 converged them, and any other method is a single point on those. This sort of step missed our check against measurements. Against 4 measured apparent activation energies, of silanes with silica's OH and of water with Al–CH₃, with zero-point terms added, r²SCAN+rVV10 was off by 0.27 eV on average (31% of their mean size), and too low in 2. On the same structures the error was 0.26 eV (30%) in HSE06-D3(BJ), 0.28 eV (33%) in rev-vdW-DF2, 0.48 eV (56%) in RPBE. Of 5 differences over 0.3 eV between those cases, r²SCAN+rVV10 had the right sign in 3, and was off by 0.45 eV (55%) on average. One reference was measured in supercritical CO₂, and one is our slope through two measured rates. No barrier of a metal precursor, or on a nitride, was checked. As a rough test of energies, one molecule's ligand exchanges in r²SCAN+rVV10 released this share of a whole cycle's measured heat, which includes the film's condensation: 72% for Al₂O₃. These checks, and any counts of repeated searches, are from calculations in our DFT code, another code. On our DFT code's structures for 81 cases, VASP's barriers and energies differed from that code's by a mean 0.016 eV in r²SCAN+rVV10 (1.4% of their mean size), by 0.009 eV or less in HSE06-D3(BJ) and RPBE (under 1%), and by 0.031 eV in rev-vdW-DF2 (3%). In the 38 quickest of 64 cases that were repeated whole, r²SCAN+rVV10's values differed by a median 0.013 eV (1%). But three of those searches ended with another path or site, and had values up to fourfold, or 1.5 eV, apart. RPBE has no dispersion term, so can put a state that dispersion binds, as it does a large adsorbed molecule, far too high. The methods' agreement is therefore also counted without it. A value “on a cluster” is a hybrid's on the slab, corrected to the named method on a cluster that is cut from it, and so isn't independent of that hybrid's."], "members": [{"member": "AlMeCl₂ monomer", "r²SCAN+rVV10": -2.51, "HSE06-D3(BJ)": -2.61, "rev-vdW-DF2": -2.32, "RPBE": -1.36}, {"member": "Al₂Me₆", "note": "Its own record lists a doubt.", "r²SCAN+rVV10": -2.06, "HSE06-D3(BJ)": -2.23, "rev-vdW-DF2": -1.96, "RPBE": -0.94}], "agreement": {"margin": 0.03, "all methods but RPBE": {"on_each_member's_sign": {"agree": 2, "disagree": 0}, "on_each_pair's_order": {"agree": 1, "disagree": 0}}, "all methods": {"on_each_member's_sign": {"agree": 2, "disagree": 0}, "on_each_pair's_order": {"agree": 1, "disagree": 0}}, "HSE06-D3(BJ) against r²SCAN+rVV10": {"on_each_member's_sign": {"agree": 2, "disagree": 0}, "on_each_pair's_order": {"agree": 1, "disagree": 0}, "mean_difference": -0.135, "mean_absolute_difference_as_percent_of_the_mean_size": 5.9, "mean_absolute_difference_in_changes_between_members_as_percent_of_their_mean_size": 15.6}, "rev-vdW-DF2 against r²SCAN+rVV10": {"on_each_member's_sign": {"agree": 2, "disagree": 0}, "on_each_pair's_order": {"agree": 1, "disagree": 0}, "mean_difference": 0.145, "mean_absolute_difference_as_percent_of_the_mean_size": 6.3, "mean_absolute_difference_in_changes_between_members_as_percent_of_their_mean_size": 20.0}, "RPBE against r²SCAN+rVV10": {"on_each_member's_sign": {"agree": 2, "disagree": 0}, "on_each_pair's_order": {"agree": 1, "disagree": 0}, "mean_difference": 1.13, "mean_absolute_difference_as_percent_of_the_mean_size": 49.7, "mean_absolute_difference_in_changes_between_members_as_percent_of_their_mean_size": 6.7}}}]}